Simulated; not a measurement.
{"formula": "La2MnZnC", "space_group": "P4/mmm", "property": "magnetocrystalline anisotropy and orbital moments", "method": {"name": "r²SCAN with spin–orbit coupling, in the projected form, by second variation, summed by tetrahedra", "program": "dft", "known_error": "On 20 ferromagnetic metals in our tests, given their measured structures and orders, it had the measured easy direction for 16 and the anisotropy constant within a factor of two for 10, but another order can reverse its sign. r²SCAN has no unique form for spins that can tilt. On 60 random magnets with small cells, in the DFT code but with smearing, older PAW data and coarser k-meshes, the spin–orbit part in its multicollinear form, which we trust less, differed from the projected form's by a median of 21%, and had the other sign for 6. In the projected form, second variation came within 10% of self-consistent runs for 56 of the 58 of those that had both."}, "notes": ["In the calculated order, spins are opposed in all of the Mn–Mn pairs at 3.92 Å and in none at 5.34 Å. The real crystal's pattern can be another.", "The anisotropy is for 0 K, and includes the dipolar energy. We haven't tested the orbital moments against measurements.", "The remaining notes are on the crystal's structure and ground state.", "r²SCAN can give a metal moments that are too large, or that the real one lacks, and can choose the wrong order."], "caution": "Some of these results are doubtful; see the notes after them.", "structure": {"cell": {"a": 5.34, "c": 3.918}, "sites": [["La", "2e", 0, 0.5, 0.5], ["Mn", "1a", 0, 0, 0], ["Zn", "1c", 0.5, 0.5, 0], ["C", "1b", 0, 0, 0.5]], "relaxed_in": "r²SCAN", "starting_structure": "a calculated one from the Alexandria database"}, "values": {"anisotropy_constant_MJ_per_m3": 0.011, "anisotropy_energy_meV_per_magnetic_atom": 0.0079, "easy_axis": "c", "direction_is_clear_of_the_k_point_error": false, "orbital_moments_μB": {"spins along c": {"Mn": -0.003}, "spins along a": {"Mn": 0.002}}}, "ground_state": {"method": "r²SCAN", "program": "dft", "energy_above_hull_meV_per_atom": 23, "magnetic_order": "antiferromagnetic"}, "notes_on_the_results": {"notes": ["Spin–orbit coupling is added to the collinear state by second variation. In r²SCAN the spin moments within atomic spheres are Mn ±2.94, Zn ±0.10 μB.", "The easy axis comes out as c. Spins at right angles to it, along a, cost 0.0079 meV per magnetic atom more, so K = 0.0113 MJ/m³, to within about 0.0084 from the k-points and how they are summed. K is too near its error, so which direction is easier isn't settled.", "In meV per magnetic atom, the energy along a less that along c is made of +0.045 from spin–orbit coupling in second variation with smearing, −0.007 from removing the smearing and −0.030 from the dipolar fields between the atoms (without a sample's shape). Half the change in each element's spin–orbit energy is La +0.206, Mn −0.195, Zn +0.027, C +0.005. That splits what two elements cause together equally between them, and would add up to the first part if second order were exact.", "Orbital moments are means over a site's atoms, projected on orthogonalised (Löwdin) atomic orbitals, in second variation, and positive where parallel to the atom's spin.", "The elements' parts nearly cancel, so second variation may be far off a self-consistent result.", "The dipolar part is summed over the spin density of the run without spin–orbit coupling. It leaves out each atom's field on itself, taking an atom to be all the points that lie nearest to it. With touching spheres as the atoms, it would be −0.0635 meV per magnetic atom, in place of −0.0301.", "In its projected form, r²SCAN sees the spin density only along the direction that is being tested, so a tilt of the spins away from that direction has no exchange field.", "The finest k-mesh has 1,960 points. The directions' energies are summed on it by tetrahedra, which have no smearing but converge more slowly with the k-mesh. The density, the spin and orbital moments and the elements' shares have a Gaussian smearing of 0.1 eV. The PAW data and the cutoff, of 528 eV, are the defaults of the DFT code."]}, "run_times": {"this_property": ["r²SCAN single point (10 atoms, 245 k-points, spin-polarised): 16 s on 4 vCPUs (Intel Xeon).", "NumPy and SciPy, dipolar sum over the spin density: 4 s on 4 vCPUs (Intel Xeon).", "r²SCAN single point with force-theorem magnetic anisotropy, continued from the converged state (10 atoms, 245 k-points, 1,960-point k-mesh for the non-self-consistent bands, spin-polarised): 3.9 min on 4 vCPUs (Intel Xeon).", "Together these used 17 vCPU-minutes."]}}